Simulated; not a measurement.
{"reaction": "Co(MeCp)(C4H6) → Co(MeCp) + butadiene", "what": "Loss of C4H6 from (butadiene)(methylcyclopentadienyl)cobalt as a neutral molecule, in the gas", "ligands": {"MeCp": "methylcyclopentadienyl", "C4H6": "butadiene"}, "about": "Each species is calculated as one uncharged molecule in vacuum, in its lowest form found, whatever its form in a real solid, liquid or vapour. Molecules are chosen to fill series, and some have never been made.", "series": ["Loss of C4H6 from M(MeCp)(C4H6) as a neutral molecule, in the gas", "Loss of L from Co(MeCp)L as a neutral molecule, in the gas", "Loss of C4H6 from Co(C4H6)Z as a neutral molecule, in the gas"], "method": {"program": "The DFT code, in Gaussian basis sets, with all electrons and scalar relativity (X2C).", "structures": "Shapes, conformers and spins were searched with the learned potential OrbMol-v2. The lowest few of each spin were then relaxed in PBE0-D3(BJ), which also gave the harmonic vibrations. That used x2c-TZVPPall on C and H, and the energies' basis on other atoms.", "energies": "Single points on those structures, each with a search for lower electronic states, in x2c-TZVPPall (quadruple zeta from K on) with added diffuse functions, and with no counterpoise correction. Open shells are unrestricted, and so is a singlet where that lowers it. Each species has the spin that is lowest in ωB97M-V, which is the main method. ωB97M(2) is a double hybrid. Its second-order term can fail badly for a partly filled d shell, above all in the first row.", "CCSD(T)": "On restricted Hartree–Fock orbitals, in x2c-TZVPPall, plus MP2's change on going to x2c-QZVPPall with added diffuse functions. Hf to Hg instead have cc-pwCVTZ-PP and cc-pwCVQZ-PP, with core potentials. The valence is correlated, with any shells just under it, and the rest is frozen. It isn't extrapolated to a complete basis. Where CCSD(T)'s reference wasn't Hartree–Fock's lowest determinant, both runs of MP2 kept that reference, by maximum overlap. ", "thermal_terms": "An ideal gas at 1 bar, of rigid rotors with PBE0-D3(BJ)'s unscaled harmonic vibrations. The entropy of modes under about 100 cm⁻¹ is damped by Grimme's formula. Only one conformer counts, so entropies and free energies of floppy molecules are rough. All the methods share these terms, and the spin–orbit shift.", "charges_and_bond_orders": "Intrinsic charges and spin populations come from the DFT code's own form of intrinsic atomic orbitals, and bond orders are Wiberg–Mayer indices in similar orbitals.", "spin_orbit_coupling": "Only degenerate radicals' first-order lowering is counted, from their PBE0 orbitals, or for a free atom from the DFT code's built-in PBE atom."}, "check_against_measurements": "This reaction counts as unchecked, as the check had too few cases like it. On 25 measured binding enthalpies of neutral ligands (mostly CO on transition metals, and amines and ethers on group 13), ωB97M-V is off by a mean of 13 kJ/mol (12%), and misses the marks that were set beforehand.", "check_of_the_search": "Of 139 random reactions that were searched again, with 2.5 times the effort and other random starts, 0 of 263 species and 2 of 32 saddles came out over 4 kJ/mol lower. The largest fall in a barrier was 41 kJ/mol (13%). The reaction enthalpies moved by a mean of 0.1 kJ/mol (0.04%). That leaves out 1 whose repeat hadn't ended.", "doubts": ["Some of these results are doubtful; see the notes after them."], "products_less_reactants": {"enthalpy_at_298_K_kJ_per_mol": {"ωB97M-V": 227.6, "PBE0-D3(BJ)": 240.5, "r²SCAN-D4": 316.1, "ωB97M(2)": 427.5, "CCSD(T)": 317.6}, "agreement": "The 5 values agree on its sign. They span 200 kJ/mol, or 88% of ωB97M-V's.", "its_parts_kJ_per_mol": {"ωB97M-V electronic energy": 238.1, "spin–orbit shift": 0.0, "PBE0-D3(BJ) zero-point energy": -15.6, "heating to 298 K": 5.1}, "PBE0-D3(BJ)_entropy_at_298_K_J_per_mol_K": 211, "ωB97M-V_Gibbs_energy_at_1_bar_kJ_per_mol": {"298 K": 165, "500 K": 121, "700 K": 78}, "D3(BJ)_dispersion's_part_of_PBE0's_value_kJ_per_mol": 20.6}, "the_broken_bond_in_PBE0-D3(BJ)": {"ligand": "C4H6", "binds": "by 4 of its 4 possible donor atoms", "distances_Å": {"Co–C": [1.958, 1.959, 2.0, 2.003]}, "sum_of_those_bonds'_orders": 1.83, "ligand's_intrinsic_charge_e": -0.47, "ligand's_Bader_charge_e": -0.39, "electronic_energy_to_part_the_unrelaxed_fragments_kJ_per_mol": 434, "their_relaxation_afterwards_kJ_per_mol": {"the rest": -4, "the ligand": -178}}, "ceilings_on_the_rate": {"method": "A rough ceiling, as no path was searched: the equilibrium constant, times the rate at which the two products would rejoin if every collision of hard spheres 5 Å across did so, and at most kT/h. A barrier to rejoining, a change of spin or the need to line up makes the real rate lower, perhaps by powers of ten. It's the forward rate alone, in the high-pressure limit, so a small molecule at a reactor's pressure can be far slower, and a surface far faster. The rates aren't checked against measurements, and an error of 10 kJ/mol changes one 8-fold at 300 °C. The methods share their entropies, whose error can be tenfold too, and isn't in the spread.", "200 °C": {"log10_of_the_rate_per_s": {"ωB97M-V": -4.2, "PBE0-D3(BJ)": -5.6, "r²SCAN-D4": -14.0, "ωB97M(2)": -26.3, "CCSD(T)": -14.1}, "spread_across_methods_in_powers_of_ten": 22.1, "in_ωB97M-V": {"set_by": "the products' parting", "ΔH_kJ_per_mol": 227, "log10_of_the_prefactor_of_exp(−ΔH/RT)_per_s": 20.9}}, "300 °C": {"log10_of_the_rate_per_s": {"ωB97M-V": 0.2, "PBE0-D3(BJ)": -1.0, "r²SCAN-D4": -7.9, "ωB97M(2)": -18.1, "CCSD(T)": -8.0}, "spread_across_methods_in_powers_of_ten": 18.2, "in_ωB97M-V": {"set_by": "the products' parting", "ΔH_kJ_per_mol": 226, "log10_of_the_prefactor_of_exp(−ΔH/RT)_per_s": 20.8}}, "400 °C": {"log10_of_the_rate_per_s": {"ωB97M-V": 3.2, "PBE0-D3(BJ)": 2.2, "r²SCAN-D4": -3.6, "ωB97M(2)": -12.3, "CCSD(T)": -3.8}, "spread_across_methods_in_powers_of_ten": 15.5, "in_ωB97M-V": {"set_by": "the products' parting", "ΔH_kJ_per_mol": 225, "log10_of_the_prefactor_of_exp(−ΔH/RT)_per_s": 20.7}}}, "species": [{"species": "Co(MeCp)(C4H6)", "name": "(butadiene)(methylcyclopentadienyl)cobalt", "formula": "C10H13Co", "spin": "singlet", "spins_tried": ["singlet", "triplet"], "starts_relaxed": {"by the learned potential": 98, "by DFT, until clearly higher": 8}, "in_PBE0-D3(BJ)": {"bonds_to_the_centre": [{"ligand": "MeCp", "count": 1, "binds": "by 5 of its 5 possible donor atoms", "distances_Å": {"Co–C": [2.03, 2.033, 2.052, 2.07, 2.085]}, "sum_of_those_bonds'_orders": 1.22, "ligand's_intrinsic_charge_e": -0.4}, {"ligand": "C4H6", "count": 1, "binds": "by 4 of its 4 possible donor atoms", "distances_Å": {"Co–C": [1.958, 1.959, 2.0, 2.003]}, "sum_of_those_bonds'_orders": 1.83, "ligand's_intrinsic_charge_e": -0.47}], "angles_degrees": {"C4H6–Co–MeCp": [174]}, "centre's_charge_e": {"intrinsic": 0.87, "Bader": 0.68}, "dipole_moment_D": 1.08, "highest_filled_level_eV": -5.68, "orbital_gap_eV": 5.33, "zero_point_energy_kJ_per_mol": 528.9, "entropy_at_298_K_J_per_mol_K": 415, "strongest_harmonic_infrared_bands_[cm⁻¹,km/mol]": [[837, 39], [1053, 18], [3049, 29], [3132, 38], [3212, 28]], "atoms_Å": "Co 0.000 0.000 0.000; C -0.255 -1.772 1.070; C -1.501 -1.248 0.634; C -2.507 -1.959 -0.202; C -1.644 0.057 1.196; C -0.474 0.333 1.946; C 0.385 -0.798 1.871; H 0.145 -2.737 0.798; H -3.175 -2.552 0.429; H -3.118 -1.256 -0.767; H -2.028 -2.639 -0.908; H -2.486 0.715 1.055; H -0.257 1.256 2.461; H 1.360 -0.883 2.325; C -0.482 0.141 -1.936; C 0.854 -0.289 -1.737; C 1.657 0.526 -0.901; C 1.032 1.678 -0.362; H -0.705 1.173 -2.183; H -1.176 -0.575 -2.362; H 1.203 -1.270 -2.037; H 2.621 0.170 -0.557; H 0.441 2.338 -0.986; H 1.535 2.178 0.458"}}, {"species": "Co(MeCp)", "name": "(methylcyclopentadienyl)cobalt", "formula": "C6H7Co", "spin": "triplet", "⟨S²⟩_in_ωB97M-V": 2.016, "spins_tried": ["singlet", "triplet", "quintet"], "electronic_energies_of_other_low_spins_over_this_one_kJ_per_mol": {"quintet": {"ωB97M-V": 25.5, "PBE0-D3(BJ)": 7.9, "r²SCAN-D4": 10.0, "ωB97M(2)": 49.1}, "broken-symmetry singlet (a mixture of spins, with ⟨S²⟩ = 1.00 in ωB97M-V)": {"ωB97M-V": 56.0, "PBE0-D3(BJ)": 52.4, "r²SCAN-D4": 45.7, "ωB97M(2)": 39.6}}, "starts_relaxed": {"by the learned potential": 58, "by DFT, until clearly higher": 3}, "in_PBE0-D3(BJ)": {"bonds_to_the_centre": [{"ligand": "MeCp", "count": 1, "binds": "by 5 of its 5 possible donor atoms", "distances_Å": {"Co–C": [2.083, 2.083, 2.084, 2.084, 2.091]}, "sum_of_those_bonds'_orders": 1.22, "ligand's_intrinsic_charge_e": -0.81}], "centre's_charge_e": {"intrinsic": 0.81, "Bader": 0.59}, "centre's_intrinsic_spin_population": 1.82, "dipole_moment_D": 2.66, "highest_filled_level_eV": -5.16, "orbital_gap_eV": 3.04, "zero_point_energy_kJ_per_mol": 289.4, "entropy_at_298_K_J_per_mol_K": 350, "strongest_harmonic_infrared_bands_[cm⁻¹,km/mol]": [[786, 60], [824, 49], [1030, 20], [1040, 19], [3037, 49]], "atoms_Å": "Co 0.000 0.000 0.000; C -0.882 -0.402 -1.845; C 0.246 0.455 -2.026; C 0.245 1.776 -2.719; C 1.393 -0.237 -1.532; C 0.974 -1.514 -1.048; C -0.431 -1.616 -1.241; H -1.892 -0.183 -2.159; H 1.040 2.424 -2.346; H -0.705 2.298 -2.586; H 0.402 1.654 -3.795; H 2.408 0.130 -1.567; H 1.614 -2.279 -0.635; H -1.044 -2.471 -1.000"}}, {"species": "butadiene", "name": "1,3-butadiene", "formula": "C4H6", "smiles": "C=CC=C", "spin": "singlet"}], "notes_on_the_results": {"doubts": ["ωB97M-V's reaction energy is 90 kJ/mol below CCSD(T)'s 328 (both electronic), so the main value is unsure.", "The reaction energy by ωB97M(2) lies 111 kJ/mol outside the range of ωB97M-V, PBE0-D3(BJ) and r²SCAN-D4. Either side may be wrong, as where one determinant describes a species badly.", "CCSD(T) is unsure for Co(MeCp)(C4H6), whose T1 diagnostic is 0.044.", "The DFT code warned of Co(MeCp) in CCSD(T) (reference not lowest), so that method's value is less sure."]}, "run_times": ["search over shapes, conformers and spins, with the learned potential OrbMol-v2, 3 runs (10 to 24 atoms): 28 to 215 s each on 4 vCPUs (AMD EPYC, Intel Xeon).", "PBE0-D3(BJ) relaxations and vibrations, in the DFT code, 2 runs (14 to 24 atoms): 972 to 1,292 s each on 8 vCPUs (AMD EPYC).", "single points in four functionals, with PBE0's charges and bond orders, in the DFT code, 4 runs (14 to 24 atoms): 409 to 662 s each on 8 vCPUs (AMD EPYC).", "PBE0-D3(BJ) relaxations and vibrations, in the DFT code (10 atoms): 17 s on 4 vCPUs (AMD EPYC).", "single points in four functionals, with PBE0's charges and bond orders, in the DFT code (10 atoms): 33 s on 4 vCPUs (AMD EPYC).", "CCSD(T) in a triple-zeta basis, and MP2 in a quadruple-zeta one, in the DFT code (24 atoms): 51 s on one H200.", "CCSD(T) in a triple-zeta basis, and MP2 in a quadruple-zeta one, in the DFT code, in which at least one calculation stopped for want of memory, 2 runs (14 atoms): 595 to 712 s each on 16 vCPUs (AMD EPYC).", "CCSD(T) in a triple-zeta basis, and MP2 in a quadruple-zeta one, in the DFT code, 2 runs (14 atoms): 1,409 to 1,632 s each on 32 vCPUs (AMD EPYC).", "CCSD(T) in a triple-zeta basis, and MP2 in a quadruple-zeta one, in the DFT code (10 atoms): 13 s on 8 vCPUs (AMD EPYC).", "PBE0-D3(BJ) single points of the two unrelaxed fragments, in the DFT code (14 atoms): 44 s on 8 vCPUs (AMD EPYC)."]}